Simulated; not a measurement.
{"fragment": "H2O2", "formula": "H2O2", "covered_by": "N(CH3)2*, 5 in the cell, or 4.5 a nm²", "face": "Mo(110)", "about": "Part of a network of reactions for the thermal atomic layer deposition of Mo on itself. The slab was cut from the crystal at rev-vdW-DF2's lattice (a = 3.149 Å), and is 6.7 Å thick, with its lowest 50% of atoms held. In rev-vdW-DF2's tests of this slab with Cl, CO and an adatom, a finer k-mesh than the energies' moved an energy of adsorption by up to 0.03 eV (1.5%), a wider cell (where the site was the same) by 0.02 eV (0.8%), and more held layers by 0.02 eV (0.9%), where the percentages are of those energies' mean size. ", "method": "Plane-wave PAW DFT in our DFT code. rev-vdW-DF2 made the structures and vibrations, from starts that learned potentials proposed, and r²SCAN+rVV10, optB88-vdW and RPBE are single points on those structures. optB88-vdW is close kin to rev-vdW-DF2, so their agreement shows little. RPBE has no dispersion, so it binds large fragments too weakly, to the slab and to each other. A star marks what is adsorbed. Energies are electronic, with no zero-point energy unless they say so. PET-MAD ran with D3 dispersion. The slab is Mo64, with its lowest 32 atoms held, in a cell of 1.12 nm² by 27.5 Å, with a dipole correction. Its k-mesh is 2×2 shifted for structures and 3×3 for energies, which are extrapolated from a Gaussian smearing of 0.2 eV. Each energy had a search for lower electronic states. rev-vdW-DF2's also tested for a magnet, and the other methods have spin only where it found one. In a bond or a structure the slab's atoms are marked (s) and the layer's (l), and z is from the slab's highest atom under the layer alone. Atoms count as bonded within 1.22 times the sum of their covalent radii plus 0.1 Å, and hollows of different stacking aren't told apart. Wavenumbers are with the slab held still, so by the reduced mass the stretch of a bond to one of its atoms is too low, by up to about half where that atom is much the lighter. The layer is held still too, so the stretch of a heavy atom's bond to one of its light atoms can be several times too low. The layer's copies are spectators, and whatever the equation names is added to them. Every structure has that same count, which stay whole on the slab but are arranged anew, and its energy is taken against the layer alone, as its own search arranged it, which needn't be the lowest way. What is added can squeeze the spectators into the rest of a small cell, which can cost more than on a wide face at this coverage. Only a metal atom that is added, bare or in a complex, may bond to spectators, and not if one of its ligands is their like. Any other bond to one counts as another species, and so as another step. Whether such a layer would form, or last at a process's temperature, isn't tested here.", "the_layer_alone_in_rev-vdW-DF2": {"copies_by_their_bonds": {"N to 2 Mo": 3, "H to 1 Mo; N to 2 Mo": 2}}, "known_errors": ["Against 9 binding energies of H, O and small molecules on Ru, Rh and Ir, derived from measurements, the mean absolute error was 0.33 eV (29% of the mean size) in rev-vdW-DF2, 0.49 (43%) in r²SCAN+rVV10, 0.33 (29%) in optB88-vdW and 0.29 (25%) in RPBE. In rev-vdW-DF2, all of them were too strong. RPBE's error is mostly that of NH₃ and two alkanes, which it binds too weakly or not at all. In rev-vdW-DF2, 7 differences between them of over 0.2 eV (0.61 on average) were 25% off, and 100% had the right sign. So rev-vdW-DF2 missed our pass mark (0.2 eV and 25%, with differences under 50% off and 85% right in sign). Trends between faces are barely tested. No measured case had a halogen, a precursor or a large ligand, or was on Mo or a compound.", "That check is of clean faces. Among spectators only two values were checked, water's binding among O on Ru and CO's barrier to burning among O on Rh (with 0.44 of a layer, against the measured 0.5), and the mean absolute error was 0.18 eV (20% of the mean size) in rev-vdW-DF2, 0.33 (37%) in r²SCAN+rVV10, 0.18 (21%) in optB88-vdW and 0.27 (30%) in RPBE. These are too few for a pass.", "A lower arrangement may exist. A fragment that is no step's reactant has seldom had such a start.", "Of 161 random states and tops on covered faces, a search twice as long from another seed found one lower by over 0.1 eV for 29 (18%), by 1.12 eV at most, and only a higher one for 25. It found one for 1 of the 2 that had none.", "In 14 random cases with no spin in the narrower cells, VASP's r²SCAN+rVV10 gave the saddles' heights over their two ends within 0.008 eV of this program's on average (1.0% of their mean size), and 0.04 eV at worst."], "search": "The learned potential PET-MAD relaxed 72 starts, and then 32 changes to the lowest. Some were set aside, as it broke up (43 starts); it bonded to a spectator (4 starts). Another learned potential relaxed the lowest again. DFT relaxed 5 of the proposed structures.", "reaction": "H2O2(g) → H2O2*", "its_energy_eV": {"covered": {"rev-vdW-DF2": -0.34, "r²SCAN+rVV10": -0.43, "optB88-vdW": -0.4, "RPBE": 0.24, "range": "0.67 eV, 190% of their mean size (0.09 eV without RPBE)", "signs": "differ, but only by RPBE's"}}, "in_rev-vdW-DF2": {"bonded": "it lies clear of the slab", "bonds_to_the_slab_Å": "none, and the nearest contact is 3.04 Å", "own_bonds_Å": {"O1–H2": 0.98, "O1–O3": 1.47, "O3–H4": 1.0}, "bader_charge_e": -0.09, "bader_charges_e": {"O1": -0.56, "H2": 0.54, "O3": -0.57, "H4": 0.52}, "work_function_eV": {"the_layer_alone": 3.07, "with_it": 3.16}, "wavenumbers_cm-1": "63 79 94 115 141 247 558 838 1268 1345 3200 3595", "to_the_nearest_spectators_Å": ["H4–H(l) 2.21", "O3–H(l) 2.34", "O3–H(l) 2.46"], "structure_Å": "O1 0.00 0.00 4.25; H2 0.83 0.14 4.75; O3 0.03 1.17 3.36; H4 0.19 0.78 2.46; H(l) -1.31 -0.64 1.68; H(l) 2.35 1.39 3.13; H(l) -1.08 3.35 3.08"}, "notes": ["On the clean face it relaxed to 2 OH*."], "run_times": ["a search for a fragment's layers with the learned potential PET-MAD (136 atoms): 2,316 s on 16 vCPUs (AMD EPYC).", "anneals by molecular dynamics, and relaxations with a learned potential, and not DFT (109 atoms): 113 s on one shared H100.", "relaxations with a learned potential, and not DFT, 2 runs (109 to 113 atoms): 1 to 2 s each on one shared H100.", "rev-vdW-DF2 relaxation of a slab in our DFT code, 9 runs (109 to 113 atoms): 74 to 654 s each on 16 vCPUs (AMD EPYC, Intel Xeon).", "rev-vdW-DF2 single point on a slab in our DFT code, with a search for lower electronic states, 4 runs (109 to 113 atoms): 34 to 453 s each on 16 vCPUs (AMD EPYC).", "a search for a fragment's poses with the learned potential PET-MAD (68 atoms): 184 s on 16 vCPUs (AMD EPYC).", "a search for a fragment's poses among spectators with the learned potential PET-MAD (113 atoms): 1,341 s on 16 vCPUs (Intel Xeon).", "r²SCAN+rVV10 single point on a slab in our DFT code, with a search for lower electronic states, 2 runs (109 to 113 atoms): 244 to 282 s each on 16 vCPUs (AMD EPYC).", "optB88-vdW single point on a slab in our DFT code, with a search for lower electronic states, 2 runs (109 to 113 atoms): 78 to 93 s each on 16 vCPUs (AMD EPYC).", "RPBE single point on a slab in our DFT code, with a search for lower electronic states, 2 runs (109 to 113 atoms): 51 to 77 s each on 16 vCPUs (AMD EPYC).", "rev-vdW-DF2 force constants of an adsorbate by finite differences in our DFT code (113 atoms): 757 s on 16 vCPUs (Intel Xeon)."]}